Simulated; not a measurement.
{"formula": "Ba3SrO4", "space_group": "Pm-3m", "property": "effective masses", "method": {"name": "r²SCAN without spin–orbit coupling or phonons, as the bare bands' conductivity masses, averaged over each edge's carriers at 300 K", "program": "The DFT code and BoltzTraP2 26.3.1", "known_error": "In our tests against HSE06 with spin–orbit coupling, r²SCAN's mean masses were 8% off for the electrons of 12 semiconductors and 13% off for the holes of nine, which were mostly too light."}, "notes": ["The distance to the next band is the least at one k-point, among the states within 0.1 eV of the edge.", "The remaining notes are on the crystal's structure and ground state.", "The gap in r²SCAN is typically 20 to 30% too narrow, by our tests."], "caution": "The crystal's structure or ground state is in some doubt; see the notes after the results.", "values": {"electron_mass_mₑ": 0.51, "electron_density_of_states_mass_mₑ": 1.2, "effective_density_of_conduction_states_at_300_K_per_cm3": 3.3e+19, "conduction_bottom_at": "Γ", "distance_to_the_next_conduction_band_eV": 0.0, "hole_mass_mₑ": 1.0, "hole_density_of_states_mass_mₑ": 4.0, "effective_density_of_valence_states_at_300_K_per_cm3": 2e+20, "valence_top_at": "Γ", "distance_to_the_next_valence_band_eV": 0.0}, "structure": {"cell": {"a": 5.462}, "sites": [["Ba", "3c", 0, 0.5, 0.5], ["Sr", "1a", 0, 0, 0], ["O", "1b", 0.5, 0.5, 0.5], ["O", "3d", 0.5, 0, 0]], "relaxed_in": "r²SCAN", "starting_structure": "a calculated one from the Materials Project"}, "ground_state": {"method": "r²SCAN", "program": "dft", "energy_above_hull_meV_per_atom": 36, "magnetic_order": "none"}, "notes_on_the_results": {"notes": ["Three bands meet at the conduction bottom.", "Three bands meet at the valence top.", "The remaining notes are on the crystal's structure and ground state.", "Another structure of this formula, one from Alexandria in space group Cmmm, lies 13 meV per atom below the crystal."]}, "run_times": {"this_property": ["r²SCAN single point with band energies, 3 runs (8 atoms, 54 k-points): from 5 s (bands at 1 k-point) to 11 s (bands at 116 k-points) on 4 vCPUs (AMD EPYC), summing to 23 s.", "r²SCAN single point with band energies, 4 runs (8 atoms, 54 k-points): from 4 s (bands at 242 k-points) to 7 s (bands at 320 k-points) on 16 vCPUs (AMD EPYC), summing to 23 s.", "BoltzTraP2, band interpolation and Boltzmann transport (8 atoms, 12 bands, 611 irreducible k-points): 33 s on 4 vCPUs (AMD EPYC).", "Together these used 9.9 vCPU-minutes."]}}